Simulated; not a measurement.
{"formula": "Sr4NiSn8", "space_group": "Pmm2", "property": "relaxed structure and formation energy", "method": {"name": "r²SCAN", "program": "dft", "known_error": "On alloys and other crystals with few anions or none in our tests, it missed measured formation enthalpies by 0.05 eV per atom and volumes by 1.5% on average. Its competing phases and elements may have used any of our builds. Put on one zero, their energies agreed within 0.13 meV per atom in nine of ten, but about one magnetic run in fifty ended in another state."}, "notes": ["A learned potential took the relaxation's first steps, and DFT finished it. No distortion of lower symmetry was looked for, except any that an order of spins or orbitals brings, so the crystal may be unstable against one.", "The values with spin–orbit coupling rest on a further run, with no atom moved. All the others leave it out.", "The hull is built from a list of measured and predicted phases of these elements, in the same method. Most of those were relaxed by a learned potential and then loosely by DFT, which in a few left the potential's cell as it was.", "In our tests the cohesive energies of 22 transition metals missed by 0.4 eV per atom on average, and a compound carries its elements' errors in proportion.", "The states at the Fermi level are averaged over about 0.1 eV.", "A label such as Sr1 counts that element's sites, in the structure's order.", "The formation energy is relative to fcc Sr (ferromagnetic in r²SCAN, unlike the real metal; the moments lower that metal by about 8 meV per Sr atom), ferromagnetic fcc Ni and grey Sn.", "Our list of phases has no other structure of this formula, so none was compared.", "r²SCAN puts grey tin, the reference for Sn, about 0.1 eV per atom too far below white tin, the metal (against the real difference in Mehl et al., arXiv:2010.07168). So a metal's formation energy can be about 0.1 eV too high for each Sn atom, as our fit to measured intermetallics also finds, with a wide scatter. That changes its energy above the hull only where elemental Sn is a competing phase."], "structure": {"cell": {"a": 4.728, "b": 4.715, "c": 17.238}, "sites": [["Sr", "1a", 0, 0, 0], ["Sr", "1b", 0, 0.5, 0.4883], ["Sr", "1c", 0.5, 0, 0.175], ["Sr", "1d", 0.5, 0.5, 0.7034], ["Ni", "1a", 0, 0, 0.7998], ["Sn", "1a", 0, 0, 0.3289], ["Sn", "1a", 0, 0, 0.6505], ["Sn", "1b", 0, 0.5, 0.2034], ["Sn", "1b", 0, 0.5, 0.8597], ["Sn", "1c", 0.5, 0, 0.5476], ["Sn", "1c", 0.5, 0, 0.8552], ["Sn", "1d", 0.5, 0.5, 0.3255], ["Sn", "1d", 0.5, 0.5, 0.9833]], "relaxed_in": "r²SCAN", "before_relaxation": {"source": "a calculated one from the Alexandria database", "space_group": "Pmm2", "cell": {"a": 4.752, "b": 4.755, "c": 17.213}, "sites": [["Sr", "1a", 0, 0, 0], ["Sr", "1b", 0, 0.5, 0.4883], ["Sr", "1c", 0.5, 0, 0.1751], ["Sr", "1d", 0.5, 0.5, 0.6998], ["Ni", "1a", 0, 0, 0.7966], ["Sn", "1a", 0, 0, 0.3305], ["Sn", "1a", 0, 0, 0.6464], ["Sn", "1b", 0, 0.5, 0.1986], ["Sn", "1b", 0, 0.5, 0.8571], ["Sn", "1c", 0.5, 0, 0.5409], ["Sn", "1c", 0.5, 0, 0.8538], ["Sn", "1d", 0.5, 0.5, 0.3279], ["Sn", "1d", 0.5, 0.5, 0.9864]]}}, "values": {"formation_energy_eV_per_atom": -0.445, "energy_above_hull_meV_per_atom": 132, "cohesive_energy_eV_per_atom": 3.36, "band_gap_eV": 0.0, "states_at_fermi_level_per_eV_per_atom": 0.54, "unenhanced_sommerfeld_coefficient_mJ_per_K2_per_mol_of_atoms": 1.27, "density_g_per_cm3": 5.87, "volume_Å3_per_atom": 29.56, "magnetic_order": "none", "formation_energy_with_spin_orbit_eV_per_atom": -0.447, "band_gap_with_spin_orbit_eV": 0.0, "states_at_fermi_level_with_spin_orbit_per_eV_per_atom": 0.53, "dimensions_of_bonding": 3, "is_polar": true, "nearest_neighbours_Å": {"Ni–Sn": 2.55, "Sn–Sn": 2.96, "Sr–Sn": 3.35}, "neighbours": {"Sr1": "10 Sn (8 at 3.35 to 3.44 and 2 at 4.23 Å), 1 Ni at 3.45 Å and 2 Sr at 3.83 Å", "Sr2": "10 Sn at 3.49 to 3.67 Å", "Sr3": "10 Sn (8 at 3.37 to 3.55 and 2 at 4.06 Å) and 2 Sr at 3.83 Å", "Sr4": "10 Sn at 3.46 to 3.59 Å and 4 Ni at 3.73 Å", "Ni": "5 Sn (2 at 2.55 and 3 at 2.57 Å) and 5 Sr (1 at 3.45 and 4 at 3.73 Å)", "Sn1 and Sn7": "6 Sn at 3.17 to 3.34 Å and 4 Sr at 3.51 to 3.67 Å", "Sn2": "1 Ni at 2.57 Å, 2 Sn at 2.96 Å and 6 Sr (4 at 3.46 and 2 at 3.66 Å)", "Sn3 and Sn8": "4 Sn at 3.17 to 3.23 Å and 6 Sr (4 at 3.35 to 3.37 and 2 at 4.06 to 4.23 Å) [1 more Sr at 4.83 to 4.91 Å]", "Sn4 and Sn6": "2 Ni at 2.55 to 2.57 Å (133 to 136° apart), 6 Sn at 3.18 to 3.34 Å and 4 Sr at 3.38 to 3.59 Å", "Sn5": "2 Sn at 2.96 Å (106° apart) and 6 Sr (4 at 3.49 and 2 at 3.57 Å)"}, "lowest_mixture_of_other_formulas": [{"formula": "SrSn2", "space_group": "P6_3mc", "share_of_atoms": 0.692, "formation_energy_eV_per_atom": -0.604, "structure_is_by_analogy": true}, {"formula": "SrNiSn2", "space_group": "Cmcm", "share_of_atoms": 0.308, "formation_energy_eV_per_atom": -0.519, "structure_is_from": "the Materials Project"}], "energy_above_that_mixture_meV_per_atom": 132}, "notes_on_the_results": {"notes": ["No moments survive from a start with parallel spins."]}, "run_times": {"relaxation_and_ground_state": ["The learned potential PET-OMat, first guess at the structure, which DFT may not use (13 atoms): 12 s on 4 vCPUs (AMD EPYC).", "r²SCAN single point, 3 runs (13 atoms): from 23 s (80 k-points, light settings) to 74 s (24 k-points, spin-polarised) on 4 vCPUs (Intel Xeon), summing to 2.5 min.", "r²SCAN single point (13 atoms, 256 k-points): 15 s on 16 vCPUs (AMD EPYC).", "r²SCAN relaxation (13 atoms, 112 k-points, 6 steps): 28 s on 16 vCPUs (AMD EPYC).", "r²SCAN single point with band energies (13 atoms, 140 k-points, bands at 138 k-points): 83 s on 16 vCPUs (Intel Xeon).", "r²SCAN single point with density of states (13 atoms, 50 k-points, 400-point k-mesh for the density of states): 14 s on 16 vCPUs (AMD EPYC).", "r²SCAN+SOC single point with density of states (13 atoms, 50 k-points, 400-point k-mesh for the density of states): 59 s on 16 vCPUs (AMD EPYC).", "Together these used 64 vCPU-minutes."]}}